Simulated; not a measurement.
{"formula": "Y4Te3Se", "space_group": "Cmmm", "property": "orbital make-up of the electronic states", "method": {"name": "r²SCAN+rVV10, with Löwdin's projections of the states", "program": "our DFT code", "known_error": "In our tests on 61 crystals, our DFT code and VASP agreed within 0.05 eV on a centre and 1 point on a share nine times in ten, but another choice of orbitals often changes a share by 10 to 60% of itself, and typically moves a centre by 0.1 eV, or by 0.3 for an early metal's d and 0.7 for a metal's p."}, "notes": ["Our DFT code projects the states on free atoms' orbitals, made orthogonal by Löwdin's method, and our own script averages over energy, so counts and shares are approximate.", "A shell's centre is the mean energy of the middle 80% of its filled states, over all its element's atoms, and its marks are the means around their 10% and 90% points. Its count includes its share of the bonds, so a formally empty shell has one too.", "Energies are from the Fermi level, and states are counted down to −17 eV. A shell may have gaps between its marks, so its centre is a mean and needn't be a level. Weight in a distant band can pull a mark far out, and the centre too.", "Densities of states are of both spins, and are converged to about 5%, except beside narrow peaks and in dips. Those at the Fermi level are averaged over about 0.1 eV, so beside a steep edge they take in its tail.", "The rest of the states lies in shells that aren't named, such as most elements' outer s, or in no orbital, as between the atoms. Most metals' empty p shells aren't projected on, so their neighbours' counts and shares take in part of that weight.", "The d shell of Y is wide enough to take in part of the neighbours' states, so its weight in the filled states and at the Fermi level can be too high.", "These states are calculated without spin–orbit coupling, which would split Se 4p and Te 5p."], "values": {"filled_shells": {"Y 4d": {"electrons_per_atom": 2.3, "centre_eV": null, "lower_mark_eV": null, "upper_mark_eV": -0.3}, "Te 5s": {"electrons_per_atom": 1.6, "centre_eV": -12.85, "lower_mark_eV": -13.3, "upper_mark_eV": -12.3}, "Te 5p": {"electrons_per_atom": 4.5, "centre_eV": -4.49, "lower_mark_eV": -5.9, "upper_mark_eV": -3.3}, "Se 4p": {"electrons_per_atom": 4.5, "centre_eV": -5.42, "lower_mark_eV": -6.3, "upper_mark_eV": -4.5}}, "states_at_the_fermi_level_per_eV_per_atom": 0.41, "mean_states_per_eV_per_atom_in_ranges_from_the_fermi_level": {"−1.5 to 0 eV": 0.32, "−0.3 to 0 eV": 0.44, "0 to 0.3 eV": 0.5, "0 to 1.5 eV": 0.77}, "shares_at_the_fermi_level_percent": {"Y 4d": 85, "Te 5p": 6, "Se 4p": 1, "Te 5s": 1, "the rest": 7}, "states_at_the_fermi_level_per_eV_per_atom_of_its_element": {"Y 4d": 0.71, "Te 5s": 0.006, "Te 5p": 0.064, "Se 4p": 0.033}}, "structure": {"cell": {"a": 8.592, "b": 12.114, "c": 4.261}, "sites": [["Y", "4g", 0.2212, 0, 0], ["Y", "4j", 0, 0.2325, 0.5], ["Te", "2c", 0.5, 0, 0.5], ["Te", "4e", 0.25, 0.25, 0], ["Se", "2d", 0, 0, 0.5]], "relaxed_in": "r²SCAN+rVV10", "starting_structure": "a calculated one from the Alexandria database"}, "ground_state": {"method": "r²SCAN+rVV10", "program": "our DFT code", "energy_above_hull_meV_per_atom": 45, "magnetic_order": "none"}, "notes_on_the_results": {"notes": ["Part of Y 4d lies far down, among the s bands, which pull its lower mark down to −9.4 eV, and can pull its centre too, which comes out at −3.39 eV, so neither is given as a value.", "Within 1.5 eV of the Fermi level the density of states, per eV and atom and averaged over about 0.1 eV, is highest (1.26) at the upper end of that range. Within 1.5 eV of the Fermi level it is lowest (0.12) at the lower end of that range."]}, "run_times": {"this_property": ["Our DFT code, r²SCAN+rVV10 single point with density of states (8 atoms, 200 k-points, 1,600-point k-mesh for the density of states): 26 s on 16 vCPUs (AMD EPYC)."]}}